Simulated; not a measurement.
{"material": "amorphous SiO₂/largely crystalline HfO₂ with an oxide layer of 75% Ba and 25% Sc", "family": "dipole layers between amorphous silica and largely crystalline hafnia", "design": {"dopant": "Ba", "codopant": "Sc", "share": 25}, "added_cations_1e14_per_cm2": {"Ba": 5.44, "Sc": 1.81}, "method": "Learned potentials made this structure. NEP89 quenched the two films, and PET-MAD relaxed them, and then, with every mass set to 25 u, melted the middle of the stack at 5000 K, held it at 3200 K for 4.5 ps, cooled it to 1400 K in 9 ps and then to 100 K, and relaxed it. r²SCAN at 500 eV (PAW, Γ point, dipole correction) then relaxed it for up to 12 steps, towards 0.12 eV/Å. Atoms tagged 0 stayed where the potentials put them, and those tagged 2 moved as one body. The undoped stacks' and crystalline oxides' values were calculated beforehand in the DFT code, with the same PAW files. A threshold shift is the vacuum step of a blank, which is the same stack with a layer of HfO₂, less this stack's.", "check_against_measurements": "This method missed its check: for six elements, differences between mean shifts were 0.32 V off, where 0.25 was allowed and predicting no change gives 0.44. That supports a large change's direction, and not its size. The other quantities are unchecked. No measured shift was compared for Ba. Measured with Sc alone, in other stacks: −0.05 V for a whole film of its oxide, with fixed charge taken out (Adachi et al., ECS Transactions 11(4), 157, 2007).", "limits": "There is no silicon channel, gate metal or fixed charge, and the layer was put at the interface by hand. The potentials have no explicit long-range electrostatics. PET-MAD's energies favour large dipoles more than r²SCAN's do, so it probably exaggerates differences between layers. The slab's free faces can set its gap. The melt's height is fixed by an assumed volume for each oxide, which the added thickness mostly repeats.", "note": "This is one small glass. Its step scatters from glass to glass by 0.6 to 1.2 V, depending on the layer, so only the mean of many is a prediction. A state's shares are as the DFT code divides it among the atoms, and another division would give other shares.", "zero_of_the_shifts": "The blank only adds HfO₂ to HfO₂, which should shift nothing, yet its vacuum step lies 0.26 ± 0.05 V from that of the stack with no layer, for an unknown cause. So the zero of these shifts is unsure by about that much, and those from the blank were mostly more negative than the measured ones.", "threshold_shift_of_all_cells_V": {"mean": -1.13, "standard_error": 0.088, "cells": 126, "mean_from_the_stack_with_no_layer": -0.873}, "r2SCAN": {"vacuum_step_hafnia_less_silica_eV": 0.199, "slab_gap_eV": 3.696, "highest_filled_state_shares": {"Si": 0.0, "O": 0.88, "Hf": 0.01, "Ba": 0.08, "Sc": 0.02}, "lowest_empty_state_shares": {"Si": 0.26, "O": 0.7, "Hf": 0.01, "Ba": 0.03, "Sc": 0.01}, "threshold_shift_V": -1.739, "largest_force_left_eV_per_angstrom": 0.174, "dopants": {"Ba": {"effective_coordination_number": 5.94, "oxygen_bond_angstrom": 2.716, "share_of_its_oxygens_on_Si": 0.41, "share_of_its_oxygens_on_Hf": 0.59}, "Sc": {"effective_coordination_number": 4.99, "oxygen_bond_angstrom": 2.073, "share_of_its_oxygens_on_Si": 0.27, "share_of_its_oxygens_on_Hf": 0.64}}, "Si_O_Si_bridges": 45, "oxygens_on_one_Si": 6, "O_O_bonds": 0}, "structure_from_the_learned_potentials": {"cell_angstrom": [10.5, 10.5, 30.0], "elements": "Si O Si O O O O Si Si Si O Si Si O O O O O Si O O O Si Si O O Si O O Si Si O Si O O O O O Si O O Si O O O O O Si Si O O O O Si Si O O O O O O Si Si O O O O Si O Si O O O Hf Hf O Hf Hf O Hf Hf O O O O O O O O O Hf Hf Hf O O O O O O O Hf Hf Hf Hf O O O O Hf O O O Hf O O Hf O O O O O Hf O O O O O Hf O O O O Hf O Hf Hf Hf Hf O O O O O Hf Ba Ba O Sc Ba O O O Ba O Ba O Sc O O O Ba", "tags": "11111001000011011001110101010110000100111000010100101100000111001011101122211121121121111122211112121112121211111212221211212212111211111211122111111111111111111", "positions_angstrom": [[6.452, 6.31, 9.989], [0.57, 0.7, 12.564], [1.622, 4.221, 10.788], [3.209, 1.194, 12.304], [6.999, 0.59, 9.564], [4.228, 0.771, 6.25], [3.615, 0.023, 8.605], [9.985, 6.022, 10.259], [8.544, 1.323, 6.366], [1.654, 8.799, 6.871], [7.317, 7.693, 6.348], [6.32, 3.353, 6.403], [7.956, 4.148, 11.155], [7.14, 3.069, 10.318], [10.498, 6.438, 8.792], [7.08, 5.528, 11.276], [9.179, 4.623, 10.192], [3.289, 8.769, 6.701], [4.272, 9.977, 7.22], [6.012, 7.798, 10.446], [2.509, 2.638, 15.881], [7.438, 7.812, 13.165], [1.027, 1.058, 6.082], [6.269, 2.044, 9.429], [3.034, 5.487, 8.267], [4.894, 1.777, 10.301], [7.544, 6.204, 6.99], [9.228, 7.212, 11.041], [8.376, 9.32, 8.231], [4.581, 0.681, 11.487], [8.011, 2.545, 13.773], [3.107, 3.1, 7.377], [0.102, 6.146, 7.212], [7.594, 2.522, 5.818], [7.888, 10.376, 5.951], [8.454, 1.115, 12.948], [9.104, 5.886, 6.683], [1.35, 9.315, 8.412], [1.73, 1.444, 11.72], [9.42, 0.208, 10.497], [0.798, 5.581, 11.155], [2.081, 4.222, 7.912], [1.308, 1.248, 7.687], [0.946, 4.78, 6.904], [2.177, 1.953, 5.304], [1.344, 3.028, 11.835], [8.712, 1.345, 8.011], [4.602, 8.214, 11.16], [7.343, 9.203, 6.951], [6.665, 4.953, 6.41], [6.496, 2.839, 14.14], [1.139, 9.95, 5.824], [4.125, 9.723, 10.873], [3.67, 5.757, 9.746], [8.544, 0.18, 9.135], [5.803, 9.532, 7.342], [6.145, 2.661, 7.881], [0.892, 7.412, 6.562], [7.179, 6.339, 8.569], [9.002, 2.656, 15.067], [1.341, 3.725, 9.28], [9.534, 0.224, 12.156], [2.012, 0.276, 8.799], [4.918, 3.121, 5.566], [3.148, 4.708, 10.878], [10.025, 1.533, 5.722], [1.683, 0.879, 10.227], [8.944, 7.637, 12.644], [5.198, 5.394, 9.598], [3.613, 2.255, 6.076], [3.473, 7.246, 10.408], [4.653, 8.038, 12.765], [2.054, 9.652, 22.848], [9.06, 7.981, 23.978], [0.32, 5.544, 22.369], [3.954, 5.558, 16.684], [9.067, 2.636, 21.748], [8.664, 2.999, 17.157], [9.069, 4.555, 22.875], [3.858, 5.375, 18.639], [5.573, 8.008, 20.338], [7.31, 6.736, 24.106], [6.315, 9.657, 15.48], [7.364, 1.099, 21.562], [5.558, 1.588, 23.552], [0.488, 8.974, 20.222], [7.274, 9.011, 20.601], [5.578, 1.681, 19.844], [2.138, 4.282, 18.741], [3.591, 0.999, 17.726], [3.801, 0.253, 23.385], [7.302, 0.252, 23.396], [5.557, 7.989, 23.971], [3.675, 9.045, 20.236], [3.812, 3.644, 21.281], [8.826, 4.466, 18.667], [0.69, 0.712, 17.661], [3.812, 9.175, 24.688], [7.303, 4.349, 16.616], [9.06, 1.585, 23.568], [0.126, 0.426, 19.514], [2.393, 6.945, 16.157], [3.964, 0.518, 19.57], [3.82, 5.547, 22.368], [3.781, 6.355, 20.495], [2.059, 1.589, 23.55], [7.279, 6.397, 20.371], [2.049, 7.082, 22.171], [7.166, 5.673, 18.232], [3.819, 1.124, 21.602], [5.711, 9.778, 18.724], [5.406, 7.104, 18.594], [2.06, 2.603, 21.717], [5.57, 4.561, 22.865], [8.961, 9.762, 18.984], [0.299, 0.251, 23.395], [5.55, 7.081, 22.165], [3.81, 6.734, 24.108], [9.105, 1.778, 19.775], [0.306, 9.171, 24.696], [1.315, 8.425, 15.3], [7.373, 0.526, 19.497], [7.299, 9.174, 24.696], [5.598, 4.455, 18.724], [2.069, 4.559, 22.866], [0.31, 6.73, 24.115], [7.321, 3.638, 21.348], [7.325, 5.545, 22.368], [9.067, 6.982, 18.437], [0.546, 6.03, 16.608], [2.637, 6.058, 14.4], [5.559, 9.654, 22.836], [5.646, 8.582, 17.03], [2.066, 1.537, 19.819], [0.251, 5.257, 18.416], [9.01, 7.945, 20.156], [5.571, 2.656, 21.743], [2.056, 7.984, 23.976], [3.872, 8.407, 16.299], [8.482, 3.671, 12.597], [0.322, 3.626, 21.3], [9.063, 7.078, 22.17], [9.054, 9.648, 22.85], [2.059, 7.715, 20.219], [5.281, 2.541, 16.522], [5.613, 5.61, 14.583], [6.889, 7.044, 16.573], [6.158, 9.281, 13.597], [0.818, 4.119, 14.701], [0.284, 1.075, 21.583], [0.14, 3.459, 17.292], [9.543, 9.196, 12.661], [2.482, 0.104, 15.543], [2.239, 6.968, 18.393], [1.716, 7.689, 12.856], [5.708, 0.377, 12.555], [1.882, 2.415, 17.729], [7.467, 1.518, 17.701], [9.856, 6.766, 13.6], [0.376, 6.257, 20.364], [9.383, 8.085, 16.065]]}, "structure_after_r2SCAN": {"cell_angstrom": [10.5, 10.5, 30.0], "elements": "Si O Si O O O O Si Si Si O Si Si O O O O O Si O O O Si Si O O Si O O Si Si O Si O O O O O Si O O Si O O O O O Si Si O O O O Si Si O O O O O O Si Si O O O O Si O Si O O O Hf Hf O Hf Hf O Hf Hf O O O O O O O O O Hf Hf Hf O O O O O O O Hf Hf Hf Hf O O O O Hf O O O Hf O O Hf O O O O O Hf O O O O O Hf O O O O Hf O Hf Hf Hf Hf O O O O O Hf Ba Ba O Sc Ba O O O Ba O Ba O Sc O O O Ba", "tags": "11111001000011011001110101010110000100111000010100101100000111001011101122211121121121111122211112121112121211111212221211212212111211111211122111111111111111111", "positions_angstrom": [[6.46, 6.299, 9.988], [0.596, 0.65, 12.52], [1.617, 4.23, 10.775], [3.201, 1.19, 12.283], [7.008, 0.583, 9.576], [4.228, 0.771, 6.25], [3.615, 0.023, 8.605], [9.968, 6.026, 10.246], [8.544, 1.323, 6.366], [1.654, 8.799, 6.871], [7.317, 7.693, 6.348], [6.32, 3.353, 6.403], [8.011, 4.15, 11.094], [7.184, 3.055, 10.298], [10.498, 6.438, 8.792], [7.098, 5.504, 11.264], [9.15, 4.652, 10.056], [3.289, 8.769, 6.701], [4.272, 9.977, 7.22], [6.038, 7.809, 10.356], [2.802, 2.787, 15.54], [7.363, 7.768, 13.014], [1.027, 1.058, 6.082], [6.28, 2.04, 9.444], [3.034, 5.487, 8.267], [4.944, 1.777, 10.372], [7.544, 6.204, 6.99], [9.227, 7.223, 11.02], [8.376, 9.32, 8.231], [4.611, 0.664, 11.545], [8.204, 2.572, 13.653], [3.107, 3.1, 7.377], [0.102, 6.146, 7.212], [7.594, 2.522, 5.818], [7.888, 10.376, 5.951], [8.484, 1.174, 12.767], [9.104, 5.886, 6.683], [1.35, 9.315, 8.412], [1.729, 1.446, 11.701], [9.476, 0.167, 10.441], [0.749, 5.55, 11.159], [2.081, 4.222, 7.912], [1.308, 1.248, 7.687], [0.946, 4.78, 6.904], [2.177, 1.953, 5.304], [1.35, 3.023, 11.804], [8.712, 1.345, 8.011], [4.629, 8.221, 11.067], [7.343, 9.203, 6.951], [6.665, 4.953, 6.41], [6.696, 2.933, 13.965], [1.139, 9.95, 5.824], [4.197, 9.753, 10.825], [3.681, 5.777, 9.726], [8.544, 0.18, 9.135], [5.803, 9.532, 7.342], [6.145, 2.661, 7.881], [0.892, 7.412, 6.562], [7.179, 6.339, 8.569], [9.245, 2.603, 14.89], [1.346, 3.715, 9.271], [9.554, 0.21, 12.098], [2.012, 0.276, 8.799], [4.918, 3.121, 5.566], [3.128, 4.75, 10.859], [10.025, 1.533, 5.722], [1.688, 0.89, 10.209], [8.906, 7.654, 12.627], [5.204, 5.374, 9.616], [3.613, 2.255, 6.076], [3.489, 7.306, 10.252], [4.61, 7.943, 12.625], [2.443, 9.713, 22.447], [9.449, 8.041, 23.577], [0.71, 5.605, 21.969], [4.374, 5.743, 16.238], [9.452, 2.707, 21.345], [9.038, 2.971, 17.024], [9.459, 4.615, 22.474], [4.232, 5.544, 18.208], [5.941, 8.1, 19.981], [7.7, 6.796, 23.705], [7.058, 9.643, 15.346], [7.771, 1.165, 21.155], [5.947, 1.649, 23.151], [0.888, 9.058, 19.811], [7.662, 9.073, 20.227], [5.938, 1.749, 19.444], [2.531, 4.446, 18.328], [3.912, 1.003, 17.343], [4.19, 0.314, 22.984], [7.691, 0.313, 22.996], [5.947, 8.05, 23.57], [4.066, 9.146, 19.946], [4.194, 3.714, 20.894], [9.191, 4.514, 18.449], [0.99, 0.828, 17.255], [4.202, 9.236, 24.287], [7.737, 4.343, 16.381], [9.45, 1.645, 23.167], [0.5, 0.506, 19.113], [2.788, 7.072, 15.728], [4.325, 0.581, 19.197], [4.21, 5.608, 21.967], [4.161, 6.435, 20.104], [2.449, 1.649, 23.149], [7.679, 6.463, 20.004], [2.438, 7.142, 21.77], [7.572, 5.718, 17.932], [4.19, 1.21, 21.21], [6.046, 9.824, 18.382], [5.812, 7.175, 18.246], [2.449, 2.683, 21.333], [5.96, 4.622, 22.464], [9.339, 9.812, 18.59], [0.689, 0.311, 22.994], [5.94, 7.141, 21.765], [4.199, 6.794, 23.708], [9.467, 1.882, 19.28], [0.695, 9.231, 24.296], [1.745, 8.635, 15.014], [7.718, 0.551, 19.121], [7.689, 9.234, 24.296], [5.928, 4.552, 18.351], [2.459, 4.619, 22.466], [0.7, 6.79, 23.714], [7.702, 3.701, 20.952], [7.715, 5.606, 21.967], [9.497, 7.024, 18.114], [1.007, 6.205, 16.364], [2.645, 6.148, 14.034], [5.948, 9.714, 22.435], [6.107, 8.586, 16.692], [2.424, 1.621, 19.428], [0.572, 5.34, 18.091], [9.411, 8.025, 19.801], [5.951, 2.728, 21.352], [2.446, 8.045, 23.576], [4.643, 8.461, 15.376], [8.682, 3.719, 12.486], [0.708, 3.703, 20.883], [9.452, 7.138, 21.769], [9.443, 9.709, 22.45], [2.476, 7.819, 19.829], [5.622, 2.664, 16.344], [6.205, 5.595, 14.318], [7.379, 7.072, 16.311], [6.025, 9.122, 13.739], [0.923, 4.305, 14.475], [0.619, 1.151, 21.175], [0.48, 3.568, 16.976], [9.503, 9.208, 12.642], [2.913, 0.316, 15.09], [2.867, 7.294, 17.953], [1.698, 7.83, 12.603], [5.581, 0.308, 12.75], [2.221, 2.533, 17.365], [7.76, 1.48, 17.331], [9.846, 6.822, 13.586], [0.828, 6.342, 19.961], [9.769, 8.491, 15.958]]}, "run_times": ["melt and quench of 2 cells with the learned potential PET-MAD, 64 runs (161 atoms): 2,143 to 4,355 s each on 4 vCPUs (AMD EPYC, Intel Xeon).", "r²SCAN relaxation, 127 runs (161 atoms): 105 to 1,159 s each on 16 vCPUs (AMD EPYC, Intel Xeon).", "HSE06 single point, 4 runs (161 atoms): 403 to 1,160 s each on 16 vCPUs (AMD EPYC, Intel Xeon)."]}